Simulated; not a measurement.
{"formula": "V4Ir5Al", "space_group": "P4/mmm", "property": "orbital make-up of the electronic states", "method": {"name": "r²SCAN, with Löwdin's projections of the states", "program": "our DFT code", "known_error": "In our tests on 61 crystals, our DFT code and VASP agreed within 0.05 eV on a centre and 1 point on a share nine times in ten, but another choice of orbitals often changes a share by 10 to 60% of itself, and typically moves a centre by 0.1 eV, or by 0.3 for an early metal's d and 0.7 for a metal's p."}, "notes": ["Our DFT code projects the states on free atoms' orbitals, made orthogonal by Löwdin's method, and our own script averages over energy, so counts and shares are approximate.", "A shell's centre is the mean energy of the middle 80% of its filled states, over all its element's atoms, and its marks are the means around their 10% and 90% points. Its count includes its share of the bonds, so a formally empty shell has one too.", "Energies are from the Fermi level, and states are counted down to −12 eV, or −17 for V 3d and Al 3p. A shell may have gaps between its marks, so its centre is a mean and needn't be a level. Weight in a distant band can pull a mark far out, and the centre too.", "Densities of states are of both spins, and are converged to about 5%, except beside narrow peaks and in dips. Those at the Fermi level are averaged over about 0.1 eV, so beside a steep edge they take in its tail.", "The rest of the states lies in shells that aren't named, such as most elements' outer s, or in no orbital, as between the atoms. Most metals' empty p shells aren't projected on, so their neighbours' counts and shares take in part of that weight.", "These states are calculated without spin–orbit coupling, which would split Ir 5d.", "The remaining notes are on the crystal's structure and ground state.", "r²SCAN can give a metal moments that are too large, or that the real one lacks, and can choose the wrong order."], "caution": "The crystal's structure or ground state is in some doubt; see the notes after the results.", "structure": {"cell": {"a": 2.787, "c": 17.642}, "sites": [["V", "2g", 0, 0, 0.1015], ["V", "2g", 0, 0, 0.3053], ["Ir", "1c", 0.5, 0.5, 0], ["Ir", "2h", 0.5, 0.5, 0.2023], ["Ir", "2h", 0.5, 0.5, 0.4045], ["Al", "1b", 0, 0, 0.5]], "relaxed_in": "r²SCAN", "starting_structure": "a calculated one from the Alexandria database"}, "values": {"filled_shells": {"V 3d": {"electrons_per_atom": 3.8, "centre_eV": -2.3, "lower_mark_eV": -5.2, "upper_mark_eV": -0.4}, "Ir 5d": {"electrons_per_atom": 8.0, "centre_eV": -3.58, "lower_mark_eV": -5.7, "upper_mark_eV": -1.3}, "Al 3p": {"electrons_per_atom": 2.3, "centre_eV": -5.04, "lower_mark_eV": -8.8, "upper_mark_eV": -1.3}}, "states_at_the_fermi_level_per_eV_per_atom": 0.62, "mean_states_per_eV_per_atom_in_ranges_from_the_fermi_level": {"−1.5 to 0 eV": 0.82, "−0.3 to 0 eV": 0.68, "0 to 0.3 eV": 0.67, "0 to 1.5 eV": 0.95}, "shares_at_the_fermi_level_percent": {"V 3d": 64, "Ir 5d": 26, "Al 3p": 1, "the rest": 8}, "states_at_the_fermi_level_per_eV_per_atom_of_its_element": {"V 3d": 0.99, "Ir 5d": 0.32, "Al 3p": 0.083}}, "ground_state": {"method": "r²SCAN", "program": "our DFT code", "energy_above_hull_meV_per_atom": 36, "magnetic_order": "antiferromagnetic"}, "notes_on_the_results": {"notes": ["Within 1.5 eV of the Fermi level the density of states, per eV and atom and averaged over about 0.1 eV, is highest (1.50) at the upper end of that range. Within 1.5 eV of the Fermi level it is lowest (0.61) at +0.05 eV.", "The remaining notes are on the crystal's structure and ground state.", "In its magnetic order, a distortion shifts atoms by up to 0.02 Å, which is averaged out in the structure that is given."]}, "run_times": {"this_property": ["Our DFT code, r²SCAN single point with density of states (40 atoms, 135 k-points, 612-point k-mesh for the density of states, spin-polarised): 5.9 min on 16 vCPUs (AMD EPYC)."]}}